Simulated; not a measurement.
{"series": "Guests put into the same voids of amorphous Ti₄₂Si₈N₅₀, in which only the guest changes", "guest": "Mg", "host": "amorphous Ti₄₂Si₈N₅₀", "what": "One extra Mg atom, put in turn into each cell's roomiest void and the roomiest that lies 4.5 Å or more from that, and the lowest way that was found out of the place in which it comes to rest. That can be the site of a host atom, which it has pushed away. These are single hops, often uphill or with neighbours moving too, and not a path across the film.", "method": "Plane-wave PAW DFT in our DFT code, in neutral cells at the host's own lattice, with a Gaussian smearing of 0.1 eV and no vibrational terms. r²SCAN relaxed the atoms to about 0.025 eV/Å, and ran climbing-image elastic bands to 0.06, at the one k-point (¼, ¼, ¼) and without the program's default test that a top has only one unstable direction. Its energies are single points with a search for lower electronic states, on a shifted 2×2×2 mesh, with a smooth cutoff centred on 510 eV, and are extrapolated to no smearing. PBEsol and RPBE have the same structures, scaled to the host's volume in that functional, with no relaxation or search of their own, so a very low barrier can come out negative. They start from r²SCAN's state, or for a foreign guest from V to Ni afresh, with a moment on it.", "search": "The learned potential PET-MAD-S 1.6 let the guest fall, up to six times, to any lower state that it found within 2 Å or behind a barrier under 0.3 eV. It then pulled it in up to 16 directions until it rested in a well 2 Å or more away, and relaxed up to six of those paths. r²SCAN ran up to four of the lowest. From r²SCAN's start, another learned potential then made bands to up to 32 points around the guest, and r²SCAN ran up to three of the lowest. Where r²SCAN met a lower start, both searches proposed again from there, for up to six rounds in all. r²SCAN's lowest band from the last start that moves the guest 1.8 Å or more is given, with any that ends in a well preferred.", "definitions": "The solution energy is the cell's with the guest, less the host's and that of an atom of the guest's element. Where the host relaxed to a lower state once the guest was taken out, that state is the reference (host_settled_by_eV). The barrier is the path's top over its start, and the top over the element is the sum of those two. Any settling of the glass along the path counts in its top and end. An element's reference is its crystal, relaxed in each functional: hexagonal close-packed Mg. A rate is (kT/h) exp(−barrier/kT), with that prefactor assumed, for a guest that is already at the start. It ignores the hop back, and so is no rate of diffusion. Neighbours lie within 0.45 Å of the sum of the two covalent radii. Charges and volumes are Bader's, and are null where the program warned of unstable basins at or beside the guest, and for Be, whose charges proved erratic. Moments are Hirshfeld's, and in a host that is otherwise no magnet a small one on the cell alone may be an artefact. atoms_near lists those within 3.6 Å of the guest, by their x, y and z from it in Å. band is at the one k-point, and gives each image's distance of the guest from its start in Å, and its energy in eV. Of the other bands, an unfinished one was usually stopped as too high, so its top is no saddle, and one to no well ends under 0.05 eV below its top. band's_warnings are the program's own codes. estimated_change_at_a_relaxed_volume_eV comes from the pressures and the bulk modulus, and isn't included in any value.", "lab_check": "This missed its check. It rests on three loose measurements of Cu's activation energy, with a mark of 25% on average. The last probably includes the energy of solution, and our mean top over the element is 58% under it. We found no value that we could use for amorphous Ta–N, Ta–Si–N, Ti–Si–N, W–N or a carbide. In 32 scored cases in metallic glasses the same barrier was on average 53% off, and too low in all. So these single hops' barriers and rates shouldn't be taken for those of long-range diffusion. No solution energy was checked.", "known_errors": "Sites differ, so in nitrides and carbides a case's mean solution energy has a standard error of about 0.24 eV (34% of its typical size), and its mean barrier one of 0.23 eV (18%). In other hosts those are 0.16 eV (26%) and 0.18 eV (16%). A missed path leaves a barrier too high, and a missed site leaves a solution energy too high and usually its barrier too low. A settling of the glass that no run exposed counts as binding, and leaves a solution energy too low. The later rounds of the search lowered the first round's top by over 0.1 eV in 161 of 791 voids. In 5% of hops the motion across the top is chiefly the host's, so the barrier of the guest's own step may differ. In 15 cases, a search twice as hard from another seed moved 90 solution energies by a mean of 0.24 eV (31% of their mean size): 22 down and 14 up by over 0.1 eV, and at worst by 2.0. It moved 88 barriers by a mean of 0.29 eV (22% of their mean size): 22 down and 24 up by over 0.1 eV, and at worst by 2.5. It moved those 15 cases' mean barriers by a mean of 0.16 eV (12% of their mean size). Going from the one k-point to the mesh moved 1309 barriers of voids and vacancies by a mean of 0.05 eV (5% of their mean size), and a 3×3×3 mesh then moved 16 voids' barriers by a mean of 0.02 eV (1% of their mean size). VASP's r²SCAN, on the same structures, differed from 23 barriers by a mean of 0.005 eV (0.5% of their mean size). The test of a top's order left 13 voids' barriers unchanged, 12 of them in metallic glasses. Three more, in trial cells of nitrides, gave no comparison, as the repeat found a lower start. No larger cell was tried.", "the_host": {"cells": "3 periodic cells with no surface, chosen from four or five for a low energy and no strong Bragg peak, though so small a cell can be partly ordered or demixed. Learned potentials quenched them from the melt (NEP89, under 1 GPa, at about 100 and 400 K/ps; PET-MAD-S 1.6 at about 200 K/ps), with springs to keep hot anions from pairing. The learned PET-MAD-S 1.6 annealed each briefly and kept whichever of 560 or more local disturbances, swaps of unlike atoms among them, lowered it, and r²SCAN relaxed it to about zero stress. Such a glass can still settle further, and a deposited film can be more porous, less pure or crystalline.", "atoms_in_a_cell": {"N": 60, "Si": 10, "Ti": 50}, "in_r²SCAN_without_spin": {"density_g_cm3": 4.37, "one_cell's_rough_bulk_modulus_GPa": 180, "states_at_the_Fermi_level_per_eV_and_atom": 0.34, "mean_Bader_charges_e": {"N": -1.82, "Si": 1.97, "Ti": 1.79}}}, "over_the_voids": {"solution_energy_eV": {"count": 6, "r²SCAN's_standard_error": 0.23, "methods'_agreement_beyond_0.05_eV": {"on_each_member's_sign": {"agree": 4, "disagree": 1, "too_close_to_tell": 1}, "on_each_pair's_order": {"agree": 14, "disagree": 0, "too_close_to_tell": 1}}}, "barrier_eV": {"count": 6, "r²SCAN's_range": [2.22], "r²SCAN's_standard_error": 0.25, "methods'_agreement_beyond_0.05_eV": {"on_each_member's_sign": {"agree": 6, "disagree": 0}, "on_each_pair's_order": {"agree": 14, "disagree": 0, "too_close_to_tell": 1}}}, "top_over_the_element_eV": {"count": 6, "r²SCAN's_range": [0.2, 1.41], "r²SCAN's_standard_error": 0.19, "methods'_agreement_beyond_0.05_eV": {"on_each_member's_sign": {"agree": 5, "disagree": 1}, "on_each_pair's_order": {"agree": 11, "disagree": 2, "too_close_to_tell": 2}}}}, "voids": [{"cell": 1, "solution_energy_eV": {"r²SCAN": -0.57, "PBEsol": -0.76, "RPBE": -0.28}, "barrier_eV": {"r²SCAN": 1.98, "PBEsol": 1.8, "RPBE": 1.68}, "top_over_the_element_eV": {"r²SCAN": 1.41, "PBEsol": 1.04, "RPBE": 1.4}, "end_over_start_eV": {"r²SCAN": 1.13, "RPBE": 1.02}, "log10_of_the_hop's_rate_per_s": {"100 °C": {"r²SCAN": -13.9, "PBEsol": -11.4, "RPBE": -9.7, "spread": 4.2}, "400 °C": {"r²SCAN": -1.7, "PBEsol": -0.3, "RPBE": 0.6, "spread": 2.3}}, "in_r²SCAN": {"start's_distance_from_the_void_Å": 0.9, "at_the_start": {"neighbours": {"N": {"count": 4, "shortest_Å": 2.05, "mean_Å": 2.15}, "Si": {"count": 1, "shortest_Å": 2.71, "mean_Å": 2.71}, "Ti": {"count": 6, "shortest_Å": 2.79, "mean_Å": 3.08}}, "charge_e": 1.71, "volume_Å³": 5.4, "moment_μB": 0.0}, "host_atoms_displaced_over_1_Å_at_the_start": {}, "rise_in_the_cell's_pressure_on_insertion_GPa": 0.69, "estimated_change_at_a_relaxed_volume_eV": {"solution_energy": -0.01, "barrier": -0.04}, "at_the_top": {"neighbours": {"N": {"count": 4, "shortest_Å": 1.96, "mean_Å": 2.22}, "Si": {"count": 1, "shortest_Å": 2.68, "mean_Å": 2.68}, "Ti": {"count": 5, "shortest_Å": 2.57, "mean_Å": 2.96}}, "charge_e": 1.68, "volume_Å³": 5.5, "moment_μB": 0.0, "cell's_moment_μB": 1.0, "atoms_near": "N -0.84 1.01 1.46; N 2.00 -0.13 0.84; N -0.40 -0.24 -2.20; N -1.84 -1.68 0.04; Ti -0.36 -2.13 -1.38; Si 2.11 -1.65 -0.04; Ti -2.58 0.46 0.76; Ti 0.93 1.92 1.72; N 0.76 -2.72 0.32; N 1.85 -1.55 -1.74; Si 1.30 -0.31 -2.73; N 1.33 2.91 0.05; N 1.79 1.31 -2.35; Ti 2.92 1.39 -0.65; N -1.60 2.53 -1.72; Ti -0.37 1.67 -3.01"}, "moving_most_across_the_top": "the guest", "at_the_end": {"neighbours": {"N": {"count": 5, "shortest_Å": 2.08, "mean_Å": 2.2}, "Si": {"count": 1, "shortest_Å": 2.89, "mean_Å": 2.89}, "Ti": {"count": 7, "shortest_Å": 2.61, "mean_Å": 2.98}}, "charge_e": 1.69, "volume_Å³": 5.0, "moment_μB": 0.0, "cell's_moment_μB": 0.5}, "jump_Å": 3.51, "neighbours_left_behind": 7, "other_atoms_that_moved_over_1_Å": [], "band": [[0.0, 0.0], [0.5, 0.2], [1.0, 0.93], [1.6, 1.73], [2.1, 1.96], [2.8, 1.65], [3.3, 1.28], [3.5, 1.16]], "other_bands'_tops_eV": ["1.97", "2.33 (unfinished)", "2.37 (unfinished)", "4.97 (unfinished)"], "moved_with_spin": false, "rise_in_the_cell's_pressure_from_start_to_top_GPa": 0.75}}, {"cell": 1, "solution_energy_eV": {"r²SCAN": -1.01, "PBEsol": -1.16, "RPBE": -0.63}, "barrier_eV": {"r²SCAN": 2.22, "PBEsol": 2.21, "RPBE": 1.97}, "top_over_the_element_eV": {"r²SCAN": 1.21, "PBEsol": 1.05, "RPBE": 1.34}, "end_over_start_eV": {"r²SCAN": 1.26, "PBEsol": 1.18, "RPBE": 1.04}, "log10_of_the_hop's_rate_per_s": {"100 °C": {"r²SCAN": -17.2, "PBEsol": -17.0, "RPBE": -13.7, "spread": 3.5}, "400 °C": {"r²SCAN": -3.5, "PBEsol": -3.4, "RPBE": -1.6, "spread": 1.9}}, "in_r²SCAN": {"start's_distance_from_the_void_Å": 0.4, "at_the_start": {"neighbours": {"N": {"count": 5, "shortest_Å": 2.09, "mean_Å": 2.22}, "Si": {"count": 1, "shortest_Å": 2.81, "mean_Å": 2.81}, "Ti": {"count": 7, "shortest_Å": 2.87, "mean_Å": 3.08}}, "charge_e": 1.7, "volume_Å³": 5.3, "moment_μB": 0.0}, "host_atoms_displaced_over_1_Å_at_the_start": {}, "rise_in_the_cell's_pressure_on_insertion_GPa": 0.19, "estimated_change_at_a_relaxed_volume_eV": {"solution_energy": 0.0, "barrier": -0.04}, "at_the_top": {"neighbours": {"N": {"count": 3, "shortest_Å": 2.04, "mean_Å": 2.14}, "Si": {"count": 1, "shortest_Å": 2.64, "mean_Å": 2.64}, "Ti": {"count": 5, "shortest_Å": 2.67, "mean_Å": 3.07}}, "charge_e": 1.71, "volume_Å³": 5.8, "moment_μB": 0.0, "cell's_moment_μB": 0.4}, "moving_most_across_the_top": "the guest", "at_the_end": {"neighbours": {"N": {"count": 6, "shortest_Å": 2.09, "mean_Å": 2.29}, "Ti": {"count": 9, "shortest_Å": 2.87, "mean_Å": 3.09}}, "charge_e": 1.72, "volume_Å³": 5.1, "moment_μB": 0.0, "cell's_moment_μB": 0.2}, "jump_Å": 2.7, "neighbours_left_behind": 7, "other_atoms_that_moved_over_1_Å": ["Ti 2.8"], "band": [[0.0, 0.0], [0.1, 0.43], [0.1, 1.62], [0.2, 1.55], [0.3, 1.82], [0.3, 2.01], [0.4, 1.95], [1.1, 2.18], [1.7, 1.93], [2.4, 1.42], [2.7, 1.17]], "other_bands'_tops_eV": ["2.80", "2.77 (unfinished)", "3.56 (unfinished)"], "moved_with_spin": false, "rise_in_the_cell's_pressure_from_start_to_top_GPa": 1.13}}, {"cell": 2, "barrier_eV": {"PBEsol": 1.57}, "end_over_start_eV": {"PBEsol": 1.23, "RPBE": 1.42}, "log10_of_the_hop's_rate_per_s": {"100 °C": {"r²SCAN": -11.6, "PBEsol": -8.3, "RPBE": -8.6, "spread": 3.3}, "400 °C": {"r²SCAN": -0.4, "PBEsol": 1.4, "RPBE": 1.2, "spread": 1.8}}, "host_settled_by_eV": {"r²SCAN": 0.22}, "in_r²SCAN": {"start's_distance_from_the_void_Å": 1.9, "at_the_start": {"neighbours": {"N": {"count": 3, "shortest_Å": 2.05, "mean_Å": 2.15}, "Si": {"count": 2, "shortest_Å": 2.67, "mean_Å": 2.82}, "Ti": {"count": 7, "shortest_Å": 2.77, "mean_Å": 3.11}}, "charge_e": 1.67, "volume_Å³": 5.5, "moment_μB": 0.0}, "host_atoms_displaced_over_1_Å_at_the_start": {"Ti": 1}, "rise_in_the_cell's_pressure_on_insertion_GPa": 0.73, "estimated_change_at_a_relaxed_volume_eV": {"solution_energy": -0.01, "barrier": -0.02}, "at_the_top": {"neighbours": {"N": {"count": 3, "shortest_Å": 2.06, "mean_Å": 2.22}, "Si": {"count": 3, "shortest_Å": 2.55, "mean_Å": 2.66}, "Ti": {"count": 4, "shortest_Å": 2.77, "mean_Å": 2.94}}, "charge_e": 1.65, "volume_Å³": 5.8, "moment_μB": 0.0, "atoms_near": "N -0.40 -1.57 -1.26; N 0.72 1.12 -1.80; N -0.93 2.12 0.45; Si -0.80 -0.77 2.29; Si 2.32 0.54 -1.23; Si -2.57 -0.41 0.86; Ti -0.78 0.00 -2.66; Ti -0.14 -2.95 0.41; Ti 0.99 2.57 1.18; Ti -0.50 2.65 -1.35; N 2.59 1.65 0.05; N 1.91 -2.54 0.67; Ti -2.35 -2.15 -1.39; N -1.77 1.76 -2.54"}, "moving_most_across_the_top": "Si, 2.7 Å from the guest", "at_the_end": {"neighbours": {"N": {"count": 3, "shortest_Å": 2.1, "mean_Å": 2.23}, "Si": {"count": 3, "shortest_Å": 2.63, "mean_Å": 2.72}, "Ti": {"count": 5, "shortest_Å": 2.81, "mean_Å": 3.03}}, "charge_e": 1.65, "volume_Å³": 5.8, "moment_μB": 0.0}, "jump_Å": 2.24, "neighbours_left_behind": 8, "other_atoms_that_moved_over_1_Å": ["Si 1.6", "Si 1.2"], "band": [[0.0, 0.0], [0.5, 0.14], [1.0, 0.22], [1.4, 0.24], [1.5, 0.24], [1.7, 0.83], [1.9, 1.63], [2.1, 1.8], [2.2, 1.74], [2.2, 1.57]], "other_bands'_tops_eV": ["1.95 (unfinished)", "2.52 (unfinished)", "2.69 (unfinished)", "2.76 (unfinished)", "2.53 (unfinished)"], "moved_with_spin": false, "rise_in_the_cell's_pressure_from_start_to_top_GPa": 0.37}}, {"cell": 2, "solution_energy_eV": {"PBEsol": 0.04, "RPBE": 0.41}, "barrier_eV": {"PBEsol": 0.75, "RPBE": 0.75}, "top_over_the_element_eV": {"PBEsol": 0.79, "RPBE": 1.17}, "end_over_start_eV": {"PBEsol": 0.64}, "log10_of_the_hop's_rate_per_s": {"100 °C": {"r²SCAN": 2.4, "PBEsol": 2.8, "RPBE": 2.7, "spread": 0.4}, "400 °C": {"r²SCAN": 7.3, "PBEsol": 7.5, "RPBE": 7.5, "spread": 0.2}}, "in_r²SCAN": {"start's_distance_from_the_void_Å": 0.5, "at_the_start": {"neighbours": {"N": {"count": 5, "shortest_Å": 2.06, "mean_Å": 2.17}, "Si": {"count": 1, "shortest_Å": 2.56, "mean_Å": 2.56}, "Ti": {"count": 7, "shortest_Å": 2.63, "mean_Å": 2.95}}, "charge_e": 1.7, "volume_Å³": 4.8, "moment_μB": 0.0}, "host_atoms_displaced_over_1_Å_at_the_start": {}, "rise_in_the_cell's_pressure_on_insertion_GPa": 0.97, "estimated_change_at_a_relaxed_volume_eV": {"solution_energy": -0.02, "barrier": 0.01}, "at_the_top": {"neighbours": {"N": {"count": 6, "shortest_Å": 2.05, "mean_Å": 2.28}, "Si": {"count": 2, "shortest_Å": 2.47, "mean_Å": 2.71}, "Ti": {"count": 6, "shortest_Å": 2.78, "mean_Å": 2.93}}, "charge_e": null, "moment_μB": 0.0, "cell's_moment_μB": 0.3}, "moving_most_across_the_top": "Si, 2.9 Å from the guest", "at_the_end": {"neighbours": {"N": {"count": 4, "shortest_Å": 2.01, "mean_Å": 2.06}, "Si": {"count": 2, "shortest_Å": 2.52, "mean_Å": 2.73}, "Ti": {"count": 6, "shortest_Å": 2.68, "mean_Å": 2.98}}, "charge_e": null, "moment_μB": 0.0}, "jump_Å": 2.04, "neighbours_left_behind": 8, "other_atoms_that_moved_over_1_Å": ["N 1.4", "Si 1.1"], "band": [[0.0, 0.0], [0.0, 0.42], [0.0, 0.35], [0.5, 0.51], [0.7, 0.78], [1.0, 0.71], [1.5, 0.72], [2.0, 0.58]], "other_bands'_tops_eV": ["1.04 (unfinished)", "1.08 (unfinished)", "2.45 (unfinished)", "2.89 (unfinished)"], "moved_with_spin": false, "rise_in_the_cell's_pressure_from_start_to_top_GPa": -0.25}}, {"cell": 3, "barrier_eV": {"PBEsol": 1.21}, "end_over_start_eV": {"PBEsol": 0.9, "RPBE": 1.1}, "log10_of_the_hop's_rate_per_s": {"100 °C": {"r²SCAN": -4.5, "PBEsol": -3.5, "RPBE": -4.3, "spread": 1.0}, "400 °C": {"r²SCAN": 3.5, "PBEsol": 4.1, "RPBE": 3.6, "spread": 0.6}}, "host_settled_by_eV": {"r²SCAN": 0.02}, "in_r²SCAN": {"start's_distance_from_the_void_Å": 0.2, "at_the_start": {"neighbours": {"N": {"count": 4, "shortest_Å": 2.06, "mean_Å": 2.22}, "Si": {"count": 1, "shortest_Å": 2.66, "mean_Å": 2.66}, "Ti": {"count": 7, "shortest_Å": 2.83, "mean_Å": 3.04}}, "charge_e": 1.67, "volume_Å³": 5.6, "moment_μB": 0.0}, "host_atoms_displaced_over_1_Å_at_the_start": {}, "rise_in_the_cell's_pressure_on_insertion_GPa": 0.5, "estimated_change_at_a_relaxed_volume_eV": {"solution_energy": -0.01, "barrier": 0.01}, "at_the_top": {"neighbours": {"N": {"count": 5, "shortest_Å": 2.0, "mean_Å": 2.15}, "Ti": {"count": 7, "shortest_Å": 2.58, "mean_Å": 2.9}}, "charge_e": 1.69, "volume_Å³": 4.9, "moment_μB": 0.0, "cell's_moment_μB": 1.1}, "moving_most_across_the_top": "Ti, 3.2 Å from the guest", "at_the_end": {"neighbours": {"N": {"count": 4, "shortest_Å": 2.02, "mean_Å": 2.12}, "Ti": {"count": 7, "shortest_Å": 2.56, "mean_Å": 2.95}}, "charge_e": 1.7, "volume_Å³": 5.0, "moment_μB": 0.0, "cell's_moment_μB": 1.2}, "jump_Å": 2.45, "neighbours_left_behind": 7, "other_atoms_that_moved_over_1_Å": ["Ti 1.5"], "band": [[0.0, 0.0], [0.7, 0.08], [1.5, 0.23], [1.7, 0.1], [1.9, 0.3], [2.1, 1.27], [2.2, 1.11], [2.4, 1.11], [2.5, 1.17]], "band's_warnings": ["neb_end_point"], "other_bands'_tops_eV": ["2.11 (unfinished)", "2.64 (unfinished)", "3.46 (unfinished)"], "moved_with_spin": false, "rise_in_the_cell's_pressure_from_start_to_top_GPa": -0.19}}, {"cell": 3, "solution_energy_eV": {"r²SCAN": -0.66, "PBEsol": -0.97, "RPBE": -0.27}, "barrier_eV": {"r²SCAN": 0.86, "PBEsol": 0.92, "RPBE": 0.76}, "top_over_the_element_eV": {"r²SCAN": 0.2, "PBEsol": -0.05, "RPBE": 0.48}, "end_over_start_eV": {"r²SCAN": 0.66, "PBEsol": 0.68, "RPBE": 0.56}, "log10_of_the_hop's_rate_per_s": {"100 °C": {"r²SCAN": 1.3, "PBEsol": 0.5, "RPBE": 2.7, "spread": 2.2}, "400 °C": {"r²SCAN": 6.7, "PBEsol": 6.3, "RPBE": 7.5, "spread": 1.2}}, "host_settled_by_eV": {"r²SCAN": 0.02}, "in_r²SCAN": {"start's_distance_from_the_void_Å": 2.8, "at_the_start": {"neighbours": {"N": {"count": 5, "shortest_Å": 2.03, "mean_Å": 2.23}, "Si": {"count": 1, "shortest_Å": 2.68, "mean_Å": 2.68}, "Ti": {"count": 7, "shortest_Å": 2.79, "mean_Å": 3.04}}, "charge_e": 1.71, "volume_Å³": 5.1, "moment_μB": 0.0}, "host_atoms_displaced_over_1_Å_at_the_start": {"Ti": 1}, "rise_in_the_cell's_pressure_on_insertion_GPa": -0.17, "estimated_change_at_a_relaxed_volume_eV": {"solution_energy": 0.0, "barrier": -0.01}, "at_the_top": {"neighbours": {"N": {"count": 4, "shortest_Å": 1.92, "mean_Å": 2.08}, "Ti": {"count": 7, "shortest_Å": 2.55, "mean_Å": 2.92}}, "charge_e": 1.69, "volume_Å³": 5.1, "moment_μB": 0.0}, "moving_most_across_the_top": "the guest", "at_the_end": {"neighbours": {"N": {"count": 5, "shortest_Å": 1.99, "mean_Å": 2.14}, "Ti": {"count": 7, "shortest_Å": 2.58, "mean_Å": 2.76}}, "charge_e": 1.69, "volume_Å³": 4.6, "moment_μB": 0.0}, "jump_Å": 2.25, "neighbours_left_behind": 8, "other_atoms_that_moved_over_1_Å": [], "band": [[0.0, 0.0], [0.4, 0.08], [0.8, 0.29], [1.1, 0.66], [1.6, 0.83], [1.9, 0.74], [2.2, 0.64]], "other_bands'_tops_eV": ["0.83", "1.17 (unfinished)", "1.23 (unfinished)"], "moved_with_spin": false, "rise_in_the_cell's_pressure_from_start_to_top_GPa": 0.92}}], "run_times": ["a search for paths on the learned potential PET-MAD-S 1.6 (121 atoms): 2,013 s on 16 vCPUs (Intel Xeon).", "r²SCAN relaxations and elastic bands in our DFT code, for a guest in a void, 12 runs (121 atoms): 22 to 114 s each on one H100.", "searches for saddles and their ends with a learned potential, and not DFT, 6 runs (121 atoms): 30 to 102 s each on one shared H100.", "searches for lower electronic states, and single points in r²SCAN, PBEsol and RPBE, in our DFT code, 10 runs (120 to 121 atoms): 41 to 144 s each on one H100.", "r²SCAN relaxation of an element's crystal in our DFT code (2 atoms): 7 s on 8 vCPUs (AMD EPYC).", "PBEsol relaxation of an element's crystal in our DFT code (2 atoms): 6 s on 8 vCPUs (AMD EPYC).", "RPBE relaxation of an element's crystal in our DFT code (2 atoms): 7 s on 8 vCPUs (AMD EPYC).", "searches for lower electronic states, and single points in r²SCAN, PBEsol and RPBE, in our DFT code, 2 runs (120 atoms): 40 to 43 s each on one H200."]}